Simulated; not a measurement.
{"formula": "NdPtSn", "space_group": "P-62m", "property": "surface energy and work function", "of": {"face": "(0 0 0 1)", "terminations": ["Pt2Sn3, with Nd3Pt at 2.06 Å beneath it as cut", "Nd3Pt, with Pt2Sn3 at 2.07 Å beneath it as cut"]}, "method": {"name": "r²SCAN on a slab", "program": "our DFT code", "known_error": "In our r²SCAN tests, work functions were 0.2 eV too low on average and up to 0.7 (37 faces of 16 crystals), and five elements' mean surface energies within 21% of measurement; compounds' are untested."}, "notes": ["The surface stress is rough: in our test on one face of a metal, it went from 0.8 to 1.9 N/m with the mesh and the thickness.", "The cut breaks 18.0 Nd–Sn (3.29 to 3.42 Å), 12.0 Nd–Pt (3.09 Å) and 6.0 Pt–Sn (2.82 Å) bonds per nm², for the two new faces together.", "The slab's two sides differ, so its energy and stress are their means, and any pair of numbers is in the order of the terminations.", "The slab is bare and stoichiometric. A learned potential (PET-OMat) chose its cut and starting positions, from which r²SCAN relaxed it, with its middle held. A reconstruction may have been missed, and no other thickness was tried.", "The values leave out spin–orbit coupling.", "The remaining notes are on the crystal's structure and ground state.", "Nd is calculated as trivalent, with its 4f electrons held in the core, so their moment and levels are left out. Its PAW file is pslibrary's, regenerated with an added f projector that was set by agreement with VASP.", "The ground state's values with spin–orbit coupling are our DFT code's without it, plus the changes that VASP finds in r²SCAN, since our DFT code can't add it with our PAW files that hold 4f electrons in the core."], "values": {"mean_surface_energy_J_per_m2": 1.44, "work_function_eV": [4.73, 3.01], "mean_tensile_surface_stress_averaged_over_directions_N_per_m": 1.4, "outer_atoms_move_out_from_slab_middle_A": [{"Pt": -0.23, "Sn": 0.15}, {"Nd": -0.07, "Pt": -0.22}]}, "structure": {"cell": {"a": 7.605, "c": 4.13}, "sites": [["Nd", "3f", 0.4098, 0, 0], ["Pt", "1a", 0, 0, 0], ["Pt", "2d", "1/3", "2/3", 0.5], ["Sn", "3g", 0.7472, 0, 0.5]], "relaxed_in": "r²SCAN", "starting_structure": "a calculated one from the Materials Project", "slab": {"atoms": 27, "thickness_A": 12.4, "surface_cell": {"a": 7.61, "b": 7.61, "gamma": 120.0}}}, "ground_state": {"method": "r²SCAN", "program": "our DFT code", "energy_above_hull_meV_per_atom": 0, "magnetic_order_without_4f_moments": "none"}, "run_times": {"this_property": ["The learned potential PET-OMat, first guess at the structure, which DFT may not use (9 atoms): 8 s on 4 vCPUs (AMD EPYC).", "The learned potential PET-OMat, screening and relaxations of candidate slabs, 3 runs (at most 112 atoms): from 18 s (1 face) to 4.2 min (10 faces) on 16 vCPUs, summing to 5.2 min.", "Our DFT code, r²SCAN relaxation in a fixed cell, 3 runs (cell with vacuum): from 28 s (18 atoms, 45 k-points, 5 steps) to 71 s (36 atoms, 25 k-points, 5 steps) on 16 vCPUs (AMD EPYC), summing to 2.1 min.", "Our DFT code, r²SCAN single point, 3 runs (cell with vacuum): from 38 s (18 atoms, 112 k-points) to 75 s (36 atoms, 49 k-points) on 16 vCPUs (AMD EPYC), summing to 2.5 min.", "Our DFT code, r²SCAN single point, 3 runs (9 atoms): from 30 s (1,024 k-points) to 2.5 min (1,176 k-points) on 4 vCPUs (AMD EPYC), summing to 5.4 min.", "Together these used 3.0 vCPU-hours.", "These runs were for 3 cuts of its faces together."]}}